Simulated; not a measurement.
{"formula": "Y2ScPt9", "space_group": "P4/mmm", "property": "Bader charges", "method": {"name": "r²SCAN, with Bader's analysis of the density", "program": "our DFT code", "known_error": "In our tests on over 100 crystals, our DFT code's and VASP's mean charges of an element differed by 0.01 e in the median, and by about 0.3 e at most, in perchlorates, where our DFT code's match a calculation with all the electrons."}, "notes": ["Sites are numbered by element in the order of the structure's list, and are given only where an element's atoms differ by 0.05 e or more.", "A Bader charge is not an oxidation state: in a salt it's usually smaller, and in an alloy it also counts how the atoms share the space.", "Our own script averages the atoms' charges, and gives any maximum of the density on a bond between two like atoms of a non-metal or metalloid to those atoms.", "Electrons between the atoms, as in an electride, count as an atom's unless the density has a maximum there.", "The values leave out spin–orbit coupling."], "structure": {"cell": {"a": 4.059, "c": 12.168}, "sites": [["Y", "2g", 0, 0, 0.3304], ["Sc", "1a", 0, 0, 0], ["Pt", "1c", 0.5, 0.5, 0], ["Pt", "2e", 0, 0.5, 0.5], ["Pt", "2h", 0.5, 0.5, 0.3296], ["Pt", "4i", 0, 0.5, 0.1586]], "relaxed_in": "r²SCAN", "starting_structure": "a calculated one from the Alexandria database"}, "values": {"mean_charges_e": {"Y": 1.8, "Sc": 1.72, "Pt": -0.59}, "charges_of_unlike_sites_e": {"Pt1": -0.51, "Pt2": -0.6, "Pt3": -0.63, "Pt4": -0.59}, "mean_basin_volumes_Å3": {"Y": 12.1, "Sc": 9.2, "Pt": 18.6}}, "ground_state": {"method": "r²SCAN", "program": "our DFT code", "energy_above_hull_meV_per_atom": 5, "magnetic_order": "none"}, "run_times": {"this_property": ["Our DFT code, r²SCAN single point with Bader charges (12 atoms, 432 k-points): 32 s on 4 vCPUs (AMD EPYC)."]}}